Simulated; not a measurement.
{"formula": "CaPbGa4O8", "space_group": "Imm2", "property": "orbital make-up of the electronic states", "method": {"name": "r²SCAN, with Löwdin's projections of the states", "program": "our DFT code", "known_error": "In our tests on 61 crystals, our DFT code and VASP agreed within 0.05 eV on a centre and 1 point on a share nine times in ten, but another choice of orbitals often changes a share by 10 to 60% of itself, and typically moves a centre by 0.1 eV, or by 0.3 for an early metal's d and 0.7 for a metal's p."}, "notes": ["Our DFT code projects the states on free atoms' orbitals, made orthogonal by Löwdin's method, and our own script averages over energy, so counts and shares are approximate.", "A shell's centre is the mean energy of the middle 80% of its filled states, over all its element's atoms, and its marks are the means around their 10% and 90% points. Its count includes its share of the bonds, so a formally empty shell has one too.", "What a shell has below the lowest energy that is counted, as in the 2s bands of N, O and F, is left out, so its count can be short.", "Energies are from the valence-band top, and states are counted down to −12 eV, or −17 for Pb 6s and Ga 4s. A shell may have gaps between its marks, so its centre is a mean and needn't be a level. Weight in a distant band can pull a mark far out, and the centre too.", "The shares of the highest filled and the lowest empty state are means over any states that are degenerate with them. Those within 0.3 eV can differ, since a flatter band nearby can outweigh that state.", "The rest of the states lies in shells that aren't named, such as most elements' outer s, or in no orbital, as between the atoms. Most metals' empty p shells aren't projected on, so their neighbours' counts and shares take in part of that weight.", "The empty d shell of Ca is projected on for the shares, and not for the counts.", "The d shell of Ca is wide enough to take in part of the neighbours' states, so its weight in the filled states can be too high.", "These states are calculated without spin–orbit coupling, which would split Pb 6p.", "The remaining notes are on the crystal's structure and ground state.", "The gap in r²SCAN is typically 20 to 30% too narrow, by our tests.", "With spin–orbit coupling a gap in r²SCAN is usually too narrow, so it needn't be nearer the real one than the gap without."], "values": {"filled_shells": {"Pb 6s": {"electrons_per_atom": 1.8, "centre_eV": -5.49, "lower_mark_eV": -6.7, "upper_mark_eV": -0.5}, "Pb 6p": {"electrons_per_atom": 0.8, "centre_eV": -2.27, "lower_mark_eV": -3.8, "upper_mark_eV": -0.8}, "Ga 4s": {"electrons_per_atom": 0.5, "centre_eV": -5.19, "lower_mark_eV": -6.7, "upper_mark_eV": -3.4}, "Ga 4p": {"electrons_per_atom": 0.8, "centre_eV": -3.09, "lower_mark_eV": -5.4, "upper_mark_eV": -1.5}, "O 2p": {"electrons_per_atom": 5.0, "centre_eV": -1.87, "lower_mark_eV": -4.7, "upper_mark_eV": -0.4}}, "shares_within_0.3_eV_of_the_valence_band_top_percent": {"O 2p": 90, "Pb 6s": 6, "Pb 6p": 1, "Ga 4p": 1, "Ca 3d": 1, "the rest": 2}, "shares_within_0.3_eV_of_the_conduction_band_bottom_percent": {"Pb 6p": 59, "O 2p": 15, "Ga 4s": 6, "Ga 4p": 5, "Ca 3d": 2, "the rest": 13}, "shares_of_the_highest_filled_state_percent": {"O 2p": 83, "Pb 6s": 13, "Pb 6p": 1, "the rest": 3}, "shares_of_the_lowest_empty_state_percent": {"Pb 6p": 52, "O 2p": 14, "Ga 4p": 8, "Ga 4s": 6, "Ca 3d": 2, "the rest": 18}}, "structure": {"cell": {"a": 8.076, "b": 9.166, "c": 5.16}, "sites": [["Ca", "2a", 0, 0, 0], ["Pb", "2b", 0, 0.5, 0.4796], ["Ga", "8e", 0.2121, 0.1674, 0.472], ["O", "4c", 0.3109, 0, 0.341], ["O", "4d", 0, 0.1688, 0.3453], ["O", "8e", 0.2054, 0.1639, 0.8281]], "relaxed_in": "r²SCAN", "starting_structure": "a calculated one, made by putting other elements into a structure from the Materials Project or the Crystallography Open Database and relaxing it with the learned potential PET-OMat"}, "ground_state": {"method": "r²SCAN", "program": "our DFT code", "energy_above_hull_meV_per_atom": 19, "magnetic_order": "none"}, "run_times": {"this_property": ["Our DFT code, r²SCAN single point with density of states, 2 runs (14 atoms, 6×6×6 k-mesh, 13×13×13 k-mesh for the density of states): 56 to 72 s each on 16 vCPUs (Intel Xeon).", "Of these, the runs added for the analysis of the shells (methods run: r²SCAN) used 15 vCPU-minutes.", "Of these, the runs added for the analysis of the band edges (methods run: r²SCAN) used 19 vCPU-minutes.", "A calculation may also rest on runs that weren't added for it."]}}